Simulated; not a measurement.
{"formula": "ScPt9Al2", "space_group": "P4/mmm", "property": "optical response and colour of a metal", "method": {"name": "r²SCAN", "program": "dft", "known_error": "In our tests on 21 metals, its reflectance near 633 nm missed the measured one by 4 percentage points in the median, but by 19 to 28 in copper, TiN and AuAl₂, and in an earlier test by 38 in VN."}, "notes": ["The spectrum is that of independent particles, without local fields or spin–orbit coupling. The free electrons' damping isn't calculated, but taken as 0.1 eV. The transitions between bands are smeared by 0.1 eV, and their lifetimes, which would smooth peaks and dips, are left out.", "A reflectance is a flat surface's at normal incidence, and the colour is that of its mirror reflection in daylight. They and ε are means over polarisations. The film is free-standing and has that mean ε, and the sunlight is AM1.5G. The sphere is far smaller than the wavelength, and a value for a range is a mean over photon energy.", "The lowest plasmon is taken as the first energy at which ε₁ rises through zero with an ε₂ under 2, or under 5 if that zero is sharp. The strongest peak of energy loss can lie far higher. Over 8 eV ε₁ often grazes zero, so the plasmon can be many eV wide, and another zero could have counted. Its energy hasn't been tested against measurement."], "values": {"unscreened_plasma_energy_of_free_electrons_eV": 4.01, "least_unscreened_plasma_energy_over_polarisations_eV": 3.37, "polarisation_of_plasmon_and_onset": "across c", "lowest_plasmon_eV": 21.25, "interband_onset_eV": null, "reflectance_percent": {"450 nm": 66, "550 nm": 62, "633 nm": 56, "650 nm": 54}, "permittivity_at_633_nm": {"ε1": 17, "ε2": 30}, "interband_ε2": {"0.5 eV": 25, "0.75 eV": 47, "1 eV": 34, "1.25 eV": 27, "1.5 eV": 23, "2 eV": 32, "3 eV": 17, "5 eV": 8.3}, "colour_CIELAB": {"L*": 82, "a*": -2, "b*": -3, "C*": 4}, "sunlight_absorbed_by_an_opaque_piece_percent": 41, "daylight_through_a_10_nm_film_percent": 11, "width_of_hyperbolic_range_eV": 0.0, "absorption_of_a_small_sphere_in_water_um2_per_um3": {"400 to 700 nm": 8.9, "700 to 1350 nm": 4.5}, "mean_interband_ε2_from_800_to_2500_nm": 32}, "structure": {"cell": {"a": 3.924, "c": 11.734}, "sites": [["Sc", "1a", 0, 0, 0], ["Pt", "1c", 0.5, 0.5, 0], ["Pt", "2e", 0, 0.5, 0.5], ["Pt", "2h", 0.5, 0.5, 0.3365], ["Pt", "4i", 0, 0.5, 0.1726], ["Al", "2g", 0, 0, 0.337]], "relaxed_in": "r²SCAN", "starting_structure": "a calculated one from the Alexandria database"}, "ground_state": {"method": "r²SCAN", "program": "dft", "energy_above_hull_meV_per_atom": 9, "magnetic_order": "none"}, "notes_on_the_results": {"notes": ["The free electrons' plasma energy is 4.01 eV (4.3 across c and 3.4 along c). The plasmon is given for light polarised across c, where the crystal conducts best. That polarisation's ε₁ first rises through zero at 0.66 eV, but with an ε₂ of 45 that is too damped to count as a plasmon. The lowest zero that is sharp, or has little loss, is the plasmon at 21.25 eV.", "Up to 8 eV, the mean ε₂ of the transitions between bands has local peaks of 48 at 0.8 eV and 38 at 2.2 eV. For light polarised across c, the ε₂ of the transitions between bands is already over 1 at 0.3 eV, the lowest energy that is looked at, so no onset is given. A clear window, in which it stays under 1 just above the plasmon, is looked for only where the plasmon lies under 5 eV.", "The absorption of a small sphere of it in water has no strong, clear peak between 0.5 and 5 eV, but rises to 65 μm² per μm³ by 5 eV. The sphere's plasmon needs ε₁ near −3.5 and a small ε₂.", "From 6.18 eV to 6.67 eV, ε₁ is negative for one polarisation and positive for another, and that is the widest of several such stretches. But to count as hyperbolic it has to be larger in size than ε₂ in both, and no such range is 0.05 eV wide. Within that stretch it comes nearest at 6.25 eV, where ε is −0.41 + 5.8i across c and 0.34 + 5.0i along c."]}, "run_times": {"this_property": ["r²SCAN single point with independent-particle optics (12 atoms, 324 k-points, 162-point k-mesh for the optics, 197 bands, k·p interpolation between the k-points): 2.6 min on 4 vCPUs (AMD EPYC)."]}}